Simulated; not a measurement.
{"step": "AlH(CH3)2Br* + TiBr3* → Al(CH3)2Br* + TiHBr3*", "face": "Al₃Ti(110)", "about": "Part of a network of reactions for the thermal atomic layer deposition of Al3Ti on itself. The slab was cut from the crystal at rev-vdW-DF2's lattice (a = 3.833, c = 8.610 Å), and is 8.1 Å thick, with its lowest 57% of atoms held and Al outermost. In rev-vdW-DF2 it had the lowest surface energy of 23 endings of 9 low-index faces that aren't polar, each in its smallest cell, at chemical potentials midway between those of the film's equilibria with its two neighbouring solids. In rev-vdW-DF2's tests of this slab with Cl, CO and an adatom, a finer k-mesh than the energies' moved an energy of adsorption by up to 0.03 eV (1.9%), a wider cell (where the site was the same) by 0.007 eV (0.5%), and more held layers by 0.07 eV (4.5%), where the percentages are of those energies' mean size.", "method": "Plane-wave PAW DFT in our DFT code. rev-vdW-DF2 made the structures and vibrations, from starts that learned potentials proposed, and r²SCAN+rVV10, optB88-vdW and RPBE are single points on those structures. optB88-vdW is close kin to rev-vdW-DF2, so their agreement shows little, and RPBE has no dispersion, so it binds large fragments too weakly. A star marks what is adsorbed. Each fragment is alone in its cell on a clean face, where a film that grows is crowded and rough. Energies are electronic, with no zero-point energy unless they say so. The slab is Al66Ti18, with its lowest 48 atoms held, in a cell of 1.40 nm² by 27.5 Å, with a dipole correction. Its k-mesh is 2×2 shifted for structures and 3×3 shifted for energies, which are extrapolated from a Gaussian smearing of 0.2 eV. Each energy had a search for lower electronic states. rev-vdW-DF2's also tested for a magnet, and the other methods have spin only where it found one. Wavenumbers are with the slab held still, so by the reduced mass the stretch of a bond to one of its atoms is too low, by up to about half where that atom is much the lighter. Reactants and products are each at their lowest found, and apart, from runs that aren't among those timed here. Atoms count as bonded within 1.22 times the sum of their covalent radii plus 0.1 Å, and hollows of different stacking aren't told apart.", "search": "The learned potential PET-MAD began 18 scans and 40 guesses with the bonds half made, and refined the lowest, which it also tried at 24 other places. Another learned potential climbed from 32 copies of the lowest tops. DFT tried 4 of the lowest paths, and a lower one may exist. Moves between sites and conformers are taken to be faster than the step. One calculator jumped between all these structures, which is the likely cause of any warning on its trajectory's energy.", "known_errors": ["Against 15 barriers of small molecules on Ru, Rh, Ir and NiAl, derived from measurements (three are those of functionals that match molecular beams, one of them RPBE), the mean absolute error was 0.41 eV (46% of the mean size) in rev-vdW-DF2, 0.50 (55%) in r²SCAN+rVV10, 0.35 (39%) in optB88-vdW and 0.16 (18%) in RPBE. On average rev-vdW-DF2 put the 7 from the gas 0.56 eV (77%) too low, the 5 splittings on the surface 0.29 eV (31%) too low and the 3 recombinations 0.28 eV (22%) too high. In rev-vdW-DF2, 29 differences between them of over 0.2 eV (0.87 on average) were 58% off, and 86% had the right sign. So rev-vdW-DF2 missed our pass mark (0.2 eV and 25%, with differences under 50% off and 85% right in sign). RPBE met it. Trends between faces are barely tested. No measured case had a halogen, a precursor or a large ligand, or was on Mo or a silicide.", "In all 26 whole reactions that were checked against tabulated enthalpies (of metal halides, carbonyls and RuO₄), all four methods put the way from the gaseous precursor to the film too far uphill, by a mean 1.6 to 1.9 eV a molecule (47% to 57% of the mean size). Their spread doesn't show this error, and how it's shared among the steps is unknown.", "A random 162 steps were searched again on PET-MAD alone, about three times as hard and from another seed. In rev-vdW-DF2 its top was over 0.1 eV lower (about 14% of a typical barrier) in 24, and that much higher in 11. Only 10 of the lower ones were converged saddles that lead to the products, and those were at most 0.5 eV lower.", "As a test of the program alone, VASP made r²SCAN+rVV10 single points on the same structures for 1099 steps of smaller fragments without spin. Its barriers differed from our DFT code's by a mean 0.004 eV (0.6% of their mean size), and by at most 0.03."], "outcome": "On the lowest proposed path DFT couldn't converge this step's saddle, so the barrier is only an estimate, which may be too high or too low. The top is no stationary point: DFT relaxed it with its reacting coordinates held where PET-MAD's path was highest, and with springs on any other bond within the adsorbate that was about to part. ", "reaction_energy_eV": {"rev-vdW-DF2": -0.24, "r²SCAN+rVV10": -0.04, "optB88-vdW": -0.25, "RPBE": -0.27, "range": "0.23 eV, 115% of their mean size (0.21 eV without RPBE)", "signs": "agree"}, "in_rev-vdW-DF2": {"apart": {"AlH(CH3)2Br*": "Al to 2 Al and 1 Ti; Br to 1 Al; C to 1 Al; H to 1 Al and 1 Ti", "TiBr3*": "Ti to 4 Al and 1 Ti; Br to 1 Al (×3)", "Al(CH3)2Br*": "Al to 4 Al and 1 Ti; Br to 2 Al", "TiHBr3*": "Ti to 4 Al and 1 Ti; Br to 1 Al (×3); H to 1 Al"}, "at_the_top": {"bonds_to_the_slab_Å": {"Al1–Al(s)": [2.68, 2.95], "Al1–Ti(s)": [2.85], "Br2–Al(s)": [2.58], "C7–Al(s)": [2.09], "H11–Al(s)": [1.72], "Ti12–Ti(s)": [2.69], "Ti12–Al(s)": [2.89, 2.9, 2.96, 2.97], "Br13–Al(s)": [2.74], "Br14–Al(s)": [2.55], "Br15–Al(s)": [2.56]}, "own_bonds_Å": {"Al1–Br2": 2.57, "Al1–C3": 1.97, "Al1–C7": 2.42, "Al1–H11": 1.84, "Ti12–Br13": 2.48, "Ti12–Br14": 2.56, "Ti12–Br15": 2.6}, "bader_charge_e": -2.47, "bader_charges_e": {"Al1": 1.5, "Br2": -0.79, "C3": -0.7, "C7": -0.84, "Ti12": 1.12, "Br13": -0.64, "Br14": -0.7, "Br15": -0.7}, "work_function_eV": {"clean": 4.3, "with_it": 4.62}, "d_band_centre_of_the_bonded_atoms_when_clean_eV": 1.23, "moment_of_the_cell_μB": 0.71, "largest_move_of_a_slab_atom_Å": 0.21, "wavenumbers_cm-1": "538i 29 39 43 47 56 68 80 85 87 101 106 110 115 124 129 146 170 196 209 214 225 240 257 272 402 569 607 628 636 674 722 1175 1199 1374 1388 1392 1403 1410 2903 2917 2966 2991 2995 3001"}}, "notes": ["Past the top further bonds part, to give Al(CH3)Br* + TiHBr3* + CH3*, so the path doesn't end at the equation's products, and any backward rate follows only from detailed balance."], "doubts": ["Some of these results are doubtful; see the notes after them."], "notes_on_the_results": {"doubts": ["TiBr3* has a moment in r²SCAN+rVV10 that differs from rev-vdW-DF2's by over 2 μB, so that energy may include the slab's own magnetism.", "TiBr3* had the program's warning on its electronic state: unconfirmed state."]}, "run_times": ["a search for a fragment's poses with the learned potential PET-MAD (95 atoms): 471 s on 16 vCPUs (AMD EPYC).", "a search for a step's saddles with the learned potential PET-MAD (99 atoms): 1,876 s on 16 vCPUs (AMD EPYC).", "rev-vdW-DF2 search for a saddle and its ends in our DFT code, with the learned potential PET-MAD choosing the steps, 2 runs (99 atoms): 973 to 2,622 s each on 16 vCPUs (AMD EPYC).", "rev-vdW-DF2 relaxation of a slab in our DFT code (84 atoms): 22 s on 16 vCPUs (AMD EPYC).", "rev-vdW-DF2 single point on a slab in our DFT code, with a search for lower electronic states, 3 runs (84 to 99 atoms): 15 to 220 s each on 16 vCPUs (AMD EPYC).", "r²SCAN+rVV10 single point on a slab in our DFT code, with a search for lower electronic states, 2 runs (84 to 99 atoms): 85 to 964 s each on 16 vCPUs (AMD EPYC).", "optB88-vdW single point on a slab in our DFT code, with a search for lower electronic states, 2 runs (84 to 99 atoms): 29 to 234 s each on 16 vCPUs (AMD EPYC).", "RPBE single point on a slab in our DFT code, with a search for lower electronic states, 2 runs (84 to 99 atoms): 21 to 269 s each on 16 vCPUs (AMD EPYC).", "searches for saddles and their ends with a learned potential, and not DFT (99 atoms): 10 s on one shared H100.", "rev-vdW-DF2 force constants of an adsorbate by finite differences in our DFT code, 3 runs (99 atoms): 569 to 713 s each on 16 vCPUs (AMD EPYC)."]}